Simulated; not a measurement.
{"formula": "Ca2SiSe4", "space_group": "Pnma", "property": "point defect", "of": {"defect": "interstitial H"}, "method": {"name": "r²SCAN+rVV10 supercell at one k-point, searched from several starting structures in PBEsol, corrected for its size, and set against HSE06's band edges", "program": "VASP 6.6.1, with our DFT code for the band edges and the permittivity, and pydefect 0.10.1 for the correction", "known_error": "Hydrogen's levels were 0.07 eV from measured ones on average in eight semiconductors, though in wide gaps it came out deep where a shallow state is also seen; formation energies were 0.5 eV off for Schottky and Frenkel pairs, nearly all in halides, and a like calculation of neutral oxygen vacancies was 0.8 eV off."}, "notes": ["Charges from +1 to −1 were calculated, in a supercell of 56 atoms whose images lie 10.7 Å apart. There, at one mean-value k-point, away from Γ, VASP relaxed eleven defect structures with PBEsol, and then, with r²SCAN+rVV10, the best at each charge that the defect held. A relaxation stops, often at its first step in the second functional, once it is predicted to gain under 4 meV more in the first or 8 meV in the second, and that gain is counted. One that runs out of steps may have up to 50 meV left. The size correction (after Kumagai and Oba) uses a static permittivity of 7.8 to 8.6 by axis.", "H₂ is taken as no richer than at 1000 K and 1 bar, and all else is at 0 K.", "Only its likeliest places were calculated, so a lower one may have been missed. Only the nearest neighbours are listed, so longer bonds may be left out. HSE06 often makes so wide a gap too narrow, by a few tenths of an eV or, in the widest, by over 2 eV, so levels may lie further from one edge or both than is given, and one just inside the true gap may be missed. The edges' error also passes into the formation energies of charged states, and of those with a shallow or localised carrier.", "The remaining notes are on the crystal's structure and ground state.", "The gap in r²SCAN+rVV10 is typically 20 to 30% too narrow, by our tests."], "caution": "The crystal's structure or ground state is in some doubt; see the notes after the results.", "structure": {"cell": {"a": 14.038, "b": 8.527, "c": 6.521}, "sites": [["Ca", "4a", 0, 0, 0], ["Ca", "4c", 0.2275, 0.25, 0.4767], ["Si", "4c", 0.4074, 0.25, 0.9005], ["Se", "4c", 0.0586, 0.25, 0.7297], ["Se", "4c", 0.4085, 0.25, 0.2464], ["Se", "8d", 0.1702, 0.5399, 0.2606]], "relaxed_in": "r²SCAN+rVV10", "starting_structure": "a calculated one from the Materials Project"}, "values": {"host_band_gap_eV": 3.46, "stable_charges": [1, -1], "transition_levels": [{"charges": "+1/-1", "above_valence_band_eV": 1.81, "below_conduction_band_eV": 1.65}], "formation_energy_with_fermi_level_at_valence_band_top_eV": {"+1": 0.12, "0": 2.35, "-1": 3.73}, "formation_energy_with_fermi_level_in_mid_gap_eV": 1.85, "growth_for_these_energies": {"favours_the_defect": "most", "chemical_potentials_from_elements_at_0_K_eV": {"H": -0.71}, "in_equilibrium_with": ["H₂ gas at 1000 K and 1 bar"]}, "capture_of_a_carrier": {"charge_before": 0, "captures": "electron", "zero_phonon_line_eV": 2.07, "relaxation_energy_eV": 0.61, "mean_phonon_energy_meV": 38, "huang_rhys_factor": null, "classical_barrier_to_nonradiative_capture_eV": 0.87, "emission_peak_if_radiative_eV": 1.46, "emission_width_at_300_K_eV": 0.45}}, "ground_state": {"method": "r²SCAN+rVV10", "program": "our DFT code", "energy_above_hull_meV_per_atom": 8, "magnetic_order": "none"}, "notes_on_the_results": {"notes": ["Aligned by the mean electrostatic potential, HSE06's valence-band top lies 0.34 eV below r²SCAN+rVV10's, and its conduction-band bottom 0.28 eV above r²SCAN+rVV10's, whose gap is 2.84 eV with the supercell's settings. Unless it is said below, a deep level stays put while those edges move, so its depth changes by that edge's shift.", "The level (+1/−1) takes more than one electron at once (negative U), and there the charge 0 lies 0.42 eV higher.", "At a charge of +1, it has 1 Se at 1.50 Å. At a charge of −1, it has 1 Si at 1.54 Å, and one Si atom has moved 0.7 Å towards it.", "At a charge of 0 the defect can capture an electron from the conduction-band bottom, which frees 2.07 eV. The atoms then move, by 6.6 amu^½ Å in mass-weighted distance, and give 0.61 eV to phonons, so the emission peaks at 1.46 eV. Of that relaxation, 0.06 eV is the correction for the cell's size, mostly for the ions' polarisation beyond it. The motion and its forces are only those within the cell. By the forces that set off that motion, the phonons' mean energy is 38 meV, and so the Huang–Rhys factor is 16. That makes the band 0.36 eV wide at half its height in the cold, and 0.45 eV at 300 K. The two states' parabolas cross 0.87 eV up, which is the classical barrier to capture without light. Any error in HSE06's gap passes into these energies. This capture is at the level (0/−1), 1.39 eV above the valence-band top and 2.07 eV below the conduction-band bottom. That isn't among the levels above, since the state at a charge of 0 misses being stable by 0.42 eV where it comes nearest. In that state, with one unpaired electron and 88% of the atoms' spin on two Se, it has 1 Si at 1.48 Å, and one Si atom has moved 1.2 Å towards it. Stiff modes rule the phonons' mean energy, and far softer ones the atoms' motion, so that Huang–Rhys factor can't be trusted. In our tests in GaN, this method's emission peaks were 0.15 to 0.9 eV too low.", "The remaining notes are on the crystal's structure and ground state.", "Learned potentials relaxed some other structures of this formula and put them higher, and DFT didn't calculate them, so one may still be lower."]}, "run_times": {"this_property": ["Our DFT code, r²SCAN single point (28 atoms, 12 k-points): 21 s on 4 vCPUs (AMD EPYC).", "Our DFT code, r²SCAN single point (28 atoms, 48 k-points): 18 s on 16 vCPUs (AMD EPYC).", "Our DFT code, r²SCAN single point with band energies, 3 runs (28 atoms, 12 k-points): from 12 s (bands at 12 k-points) to 42 s (bands at 80 k-points) on 16 vCPUs (AMD EPYC), summing to 78 s.", "Our DFT code, HSE06 single point with band energies (28 atoms, 18 k-points, bands at 3 k-points): 4.7 min on 32 vCPUs (AMD EPYC).", "Our DFT code, r²SCAN single point with band energies (28 atoms, 30 k-points, bands at 4 k-points): 15 s on 16 vCPUs (AMD EPYC).", "Our DFT code, r²SCAN DFPT Γ-point phonons, permittivity and Born charges with their ground state (28 atoms, 24 k-points, further k-points of its own for the field's response): 3.1 min on 16 vCPUs (AMD EPYC).", "pydefect, finite-size charge corrections, 13 runs: 2 to 3 s each on 4 vCPUs (AMD EPYC), summing to 37 s.", "Its runs, timed or not, include those on the perfect crystal, and any on an element, but not those behind its hull of competing phases."]}}